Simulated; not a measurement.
{"formula": "Ba2Ga5Al3", "space_group": "Ibam", "property": "electric field gradients and quadrupole couplings", "method": {"name": "r²SCAN", "program": "dft", "known_error": "In our tests on 74 crystals, 83 quadrupole couplings of various elements lay typically 10% from the measured ones, and within 25% four times in five, though small ones can be far off."}, "caution": "Some of these results are doubtful; see the notes after them.", "values": {"sites": null}, "structure": {"cell": {"a": 10.916, "b": 12.901, "c": 6.44}, "sites": [["Ba", "8j", 0.2427, 0.1262, 0], ["Ga", "4a", 0, 0, 0.25], ["Ga", "8g", 0, 0.2611, 0.25], ["Ga", "8j", 0.1354, 0.3794, 0], ["Al", "4b", 0.5, 0, 0.25], ["Al", "8j", 0.1227, 0.8715, 0]], "relaxed_in": "r²SCAN", "starting_structure": "a calculated one from the Alexandria database"}, "ground_state": {"method": "r²SCAN", "program": "dft", "energy_above_hull_meV_per_atom": 16, "magnetic_order": "none"}, "notes_on_the_results": {"notes": ["The gradients are for atoms at rest. Vzz is the tensor's principal value of largest size, in 10²¹ V/m², and η its asymmetry. C_Q is the size of eQVzz/h, for ²⁷Al, which has spin 5/2 and Q = +146.6 mb (Stone, IAEA, INDC(NDS)-0833, 2021). A site's number counts its element's sites in the structure's order. None is given as a value, since a gradient at Al didn't settle.", "At Al1, Vzz = −1.85 along a and η = 0.15, so ²⁷Al has C_Q = 6.57 MHz and its highest NQR line at 1.96 MHz.", "The gradient at Al2 didn't settle, since its Vzz of about −0.21 changes by 0.06 on a coarser mesh of k-points.", "By Löwdin's projections, Al1's p orbital along the axis of Vzz holds 0.72 electrons, and the two across it 0.60 each on average. These counts move charge from anions to cations, so they compare only between sites with like neighbours, and to about 0.03 electron. In our tests an imbalance of under 0.2 electron followed the gradient poorly.", "Vzz at other sites: Ba +3.19, Ga1 −7.50, Ga2 −6.38, Ga3 −2.53.", "At another element's site that isn't called unsure, a coarser mesh of k-points may change the gradient by up to a quarter, or by 0.04 × 10²¹ V/m² where it is small."]}, "run_times": {"this_property": ["r²SCAN single point with electric field gradients, 2 runs (20 atoms): 13 s (256 k-points) and 52 s (500 k-points) on 16 vCPUs.", "r²SCAN single point (20 atoms, 256 k-points): 17 s on 16 vCPUs (AMD EPYC).", "Together these used 22 vCPU-minutes."]}}